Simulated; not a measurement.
{"formula": "FeAl3Si2", "space_group": "Pbcn", "property": "core-level shift in X-ray photoemission", "of": {"line": "Fe 2p", "reference": "LaFePO, in space group 129"}, "method": {"name": "r²SCAN without spin–orbit coupling, with a core electron lifted to the Fermi level on one atom in a supercell of 48 atoms, and the valence electrons relaxed (ΔSCF). Our own script subtracts the reference crystal's result", "program": "VASP 6.6.1", "known_error": "In our tests on 43 lines of metals it missed the measured shifts by 0.3 eV on average, and Pd's and Pt's in intermetallics were about 0.6 too high."}, "notes": ["A positive shift is a higher binding energy than the reference's. The initial-state part is from the level's depth in the ground state, and the screening part is positive where the hole is screened less well than in the reference. Satellites, vibrations and surfaces are left out.", "The level's depth is from the crystal's own cell, and the screening part from two runs of the supercell with the same settings, with the hole and without. There the hole's atom is a species of its own, and the others may have softer PAW files.", "The reference was calculated at its structure as relaxed in r²SCAN.", "The remaining notes are on the crystal's structure and ground state.", "r²SCAN puts the magnetic metals Cr, Fe and Co too low in energy beside many of their compounds, so one that has been made can seem unstable, most of all where that element is among its competing phases."], "structure": {"cell": {"a": 6.022, "b": 6.025, "c": 9.408}, "sites": [["Fe", "4c", 0, 0.0118, 0.25], ["Al", "4a", 0, 0, 0], ["Al", "8d", 0.1397, 0.3675, 0.1366], ["Si", "8d", 0.1636, 0.3275, 0.8451]], "relaxed_in": "r²SCAN", "starting_structure": "a calculated one from the Materials Project"}, "values": {"binding_energy_from_the_fermi_level_eV": 707.11, "binding_energy_shift_eV": 0.31, "initial_state_part_eV": 0.16, "screening_part_eV": 0.15, "counted_from": "the Fermi level", "reference_counted_from": "the Fermi level"}, "ground_state": {"method": "r²SCAN", "program": "our DFT code", "energy_above_hull_meV_per_atom": 16, "magnetic_order": "none"}, "run_times": {"this_property": ["VASP, r²SCAN ground state with its core levels, 2 runs: 9.0 min (24 atoms, 280 k-points) and 13 min (8 atoms, 648 k-points) on 16 vCPUs (AMD EPYC).", "VASP, r²SCAN ΔSCF core-level binding energy from a ground state and a core-hole run, 2 runs: 7.5 min (48 atoms, 32 k-points) and 51 min (64 atoms, 3×3×3 k-mesh) on 16 vCPUs.", "Together these used 21 vCPU-hours.", "Its runs, timed or not, include those on its reference."]}}